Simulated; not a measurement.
{"formula": "Mg3ZnO4", "space_group": "Pmmm", "property": "point defect", "of": {"defect": "Fe on Mg's site", "site": ["Mg", "1a", 0, 0, 0]}, "method": {"name": "r²SCAN supercell at one k-point, searched from several starting structures in PBEsol, corrected for its size, and set against HSE06's band edges", "program": "VASP 6.6.1, with our DFT code for the band edges and the permittivity, and pydefect 0.10.1 for the correction", "known_error": "Twenty-nine levels of Ti to Cu, nearly all in tetrahedral semiconductors, were 0.2 eV from measured ones on average, but both in gaps of over 3.5 eV were 0.8 too high; formation energies were 0.5 eV off for Schottky and Frenkel pairs, nearly all in halides, and a like calculation of neutral oxygen vacancies was 0.8 eV off."}, "notes": ["An electron that might trap itself beside it wasn't sought. Only the nearest neighbours are listed, so longer bonds may be left out.", "The remaining notes are on the crystal's structure and ground state.", "The gap in r²SCAN is typically 20 to 30% too narrow, by our tests."], "caution": "Some of these results are doubtful; see the notes after them.", "structure": {"cell": {"a": 2.988, "b": 4.219, "c": 5.968}, "sites": [["Mg", "1a", 0, 0, 0], ["Mg", "2t", 0.5, 0.5, 0.2501], ["Zn", "1c", 0, 0, 0.5], ["O", "1e", 0, 0.5, 0], ["O", "1g", 0, 0.5, 0.5], ["O", "2s", 0.5, 0, 0.2447]], "relaxed_in": "r²SCAN", "starting_structure": "a calculated one from the Alexandria database"}, "values": {"stable_charges": null, "transition_levels": null, "formation_energy_with_fermi_level_at_valence_band_top_eV": null, "formation_energy_with_fermi_level_in_mid_gap_eV": null}, "ground_state": {"method": "r²SCAN", "program": "our DFT code", "energy_above_hull_meV_per_atom": 23, "magnetic_order": "none"}, "notes_on_the_results": {"notes": ["Charges from +4 to −2 were calculated, in a supercell of 96 atoms whose images lie 10.3 Å apart. There, at one mean-value k-point, away from Γ, VASP relaxed 37 defect structures with PBEsol, and then, with r²SCAN, the best at each charge that the defect held. A relaxation stops, often at its first step in the second functional, once it is predicted to gain under 4 meV more in the first or 8 meV in the second, and that gain is counted. One that runs out of steps may have up to 50 meV left. The size correction (after Kumagai and Oba) uses a static permittivity of 11.9 to 13.0 by axis. Of two sites it is on the one that is lowest at a charge of 0, by 0.09 eV in PBEsol. Its other charges were started only there, and on another site its levels may differ.", "The band edges are HSE06's, by our DFT code, 4.9 eV apart. Aligned by the mean electrostatic potential, HSE06's valence-band top lies 0.97 eV below r²SCAN's, and its conduction-band bottom 0.17 eV above r²SCAN's, whose gap is 3.74 eV with the supercell's settings. Unless it is said below, a deep level stays put while those edges move, so its depth changes by that edge's shift.", "The defect's levels aren't settled, since at a charge of +4, −1 and −2 a run didn't finish or didn't settle.", "The study goes on without counting those runs of the defect, so none of the numbers below is settled. That leaves no calculated state at a charge of +4, −1 and −2, though one there may be stable. It may lie far lower, so any formation energy below may be far too high, and any charge beyond those that were calculated is a guess. As the Fermi level rises through the gap, the defect's charge goes from +3 to +2, then +1, then 0. (+3/+2) lies 0.26 eV above the valence-band top and 4.62 eV below the conduction-band bottom. (+2/+1) lies 0.82 eV above the valence-band top and 4.05 eV below the conduction-band bottom. (+1/0) lies 2.83 eV above the valence-band top and 2.05 eV below the conduction-band bottom.", "At a charge of 0, with four unpaired electrons and 92% of the atoms' spin on one Fe, it has 6 O at 2.06 to 2.18 Å, where Mg had 6 O at 2.10 Å. At a charge of +1, with five unpaired electrons and 84% of the atoms' spin on one Fe, it has 6 O at 2.03 to 2.08 Å, where Mg had 6 O at 2.10 Å. At a charge of +2, with four unpaired electrons and 87% of the atoms' spin on one Fe, it has 6 O at 1.90 to 2.12 Å, where Mg had 6 O at 2.10 Å. At a charge of +3, with three unpaired electrons and 87% of the atoms' spin on one Fe, it has 6 O at 1.89 to 1.93 Å, where Mg had 6 O at 2.10 Å.", "Formation energy, not settled: 0.27 eV with the Fermi level in mid-gap (−3.26 eV at the valence-band top and 0.66 eV at the conduction-band bottom), under the conditions of growth that favour the defect most, with chemical potentials, counted from the elements at 0 K, of 0.00 eV for Fe and −3.08 eV for Mg, in equilibrium with elemental Fe, solid MgO from the Materials Project and solid MgFe₂O₄ from the Materials Project. Where the energy is below zero, the defect would form until it had moved the Fermi level. These energies put the crystal 23 meV per atom above its competing phases of other formulas, which is within the functional's error, so it is taken as level with them, which narrows the chemical potentials' range or fixes them.", "At a charge of 0 the defect can capture a hole from the valence-band top, which frees 2.83 eV. Its luminescence isn't settled, since its levels aren't, so these numbers are only for information. The atoms then move, by 1.1 amu^½ Å in mass-weighted distance, and give 1.02 eV to phonons, so the emission peaks at 1.81 eV. Of that relaxation, 0.43 eV is the correction for the cell's size, mostly for the ions' polarisation beyond it. The motion and its forces are only those within the cell. By the forces that set off that motion, the phonons' mean energy is 69 meV, and so the Huang–Rhys factor is 15. That makes the band 0.62 eV wide at half its height in the cold, and 0.67 eV at 300 K. The two states' parabolas cross 0.81 eV up, which is the classical barrier to capture without light. Any error in HSE06's gap passes into these energies.", "At a charge of +4, +2, −1 and −2 at least one starting structure didn't settle, or rearranged the whole cell, and is left out. Where Fe has a partly filled d or f shell, its levels are less sure, since r²SCAN misplaces such a shell. That near the valence-band top, and at so high a charge, (+3/+2) may not lie in the gap at all, given the error of the correction for the cell's size.", "Another form of this crystal is 1 meV per atom lower, so this one may be unstable to a distortion that this supercell can't hold."]}, "run_times": {"this_property": ["Our DFT code, r²SCAN single point (8 atoms, 120 k-points): 6 s on 4 vCPUs (AMD EPYC).", "Our DFT code, HSE06 single point with band energies (8 atoms, 108 k-points, bands at 4 k-points): 30 s on 16 vCPUs (AMD EPYC).", "Our DFT code, r²SCAN single point with band energies (8 atoms, 256 k-points, bands at 4 k-points): 6 s on 4 vCPUs (AMD EPYC).", "Our DFT code, r²SCAN DFPT Γ-point phonons, permittivity and Born charges with their ground state (8 atoms, 120 k-points, further k-points of its own for the field's response): 13 s on 16 vCPUs (AMD EPYC).", "pydefect, finite-size charge corrections, 32 runs: 2 to 3 s each on 4 vCPUs, summing to 70 s.", "Its runs, timed or not, include those on the perfect crystal, and any on an element, but not those behind its hull of competing phases."]}}